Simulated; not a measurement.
{"reaction": "[Sn(H₂PO₄)(OH)₃(H₂O)₂] + 2 H⁺ + 2 e⁻ ⇌ [Sn(HPO₄)(H₂O)₃] + 2 H₂O", "what": "Reduction of Sn(IV) with 1 × phosphate, at a net charge of 0, to Sn(II), with a proton for each electron", "ligand": {"name": "phosphate", "as_a_neutral_molecule": "H₃PO₄", "SMILES_without_its_movable_protons,_and_with_its_donors_numbered": "[O-:1]P([O-:2])([O-:3])=[O:4]"}, "about": "An equilibrium in water at 25 °C and infinite dilution, of the sort that decides what wet etches, cleans and polishes dissolve and keep in solution. A complex here has one central atom, and is given in its lowest form found, with whatever number of bound waters that has. Ions and ligands are crossed to fill series, so many of these species would really precipitate, polymerise or react further, or form too slowly to be seen, and none of that is considered.", "series": ["Reduction of M(IV) with 1 × phosphate, at a net charge of 0, to M(II), with a proton for each electron", "Reduction of Sn(IV) with 1 × L, at a net charge of 0, to Sn(II), with a proton for each electron", "Reduction of Sn(IV) with n × phosphate, at a net charge of 0, to Sn(II), with a proton for each electron", "Reduction of Sn(IV) with 1 × phosphate, at a net charge of q, to Sn(II), with a proton for each electron"], "method": {"solvent": "There are two models of the water, both inside a continuum. The fuller one gives each solute 12 explicit outer waters, beyond any that are bound to its centre. The other has no outer waters. The continuum has no hydrogen bonds, and hydrates small or highly charged ions too weakly, so without outer waters a reaction that neutralises charge is often too favourable by many powers of ten.", "structures": "The learned potential OrbMol-v2, with a cheap continuum and corrections from DFT, searched the number of bound waters, the donors, the protons' places, the shape and the conformation. The lowest forms were then relaxed in B3LYP-D4 by PySCF, in C-PCM water with SMD's radii, with def2-SVP on H to F, def2-TZVP on heavier atoms (less the main groups' f functions), and diffuse functions on N, chalcogens and halogens. They were ranked by their free energy in ωB97M-V, the main method, less 8 kJ/mol for each bound water, which is our estimate of its gain from outer waters. The lowest was given outer waters, as were any close second and any likely form with one or two more bound waters, which may last only among outer ones. The lowest of those was then taken, by that method and the potential's vibrations, or by DFT's own where those were in doubt. It's used in every method. The model with no outer waters uses the form from which that cluster was begun, which needn't be its own lowest. Except under its clusters, a species is described below as it is with no outer waters.", "outer_waters": "The learned potential searched about 250 arrangements of the outer waters on that form, and B3LYP-D4 relaxed the whole of the likeliest cluster in which the solute keeps its protons and ligands. Its vibrations are from one-sided differences of DFT's forces, less the potential's estimate of their anharmonic error. A solute X has the chemical potential of X(H₂O)₁₂, less that of (H₂O)₁₂ at a twelfth of the liquid's concentration. One minimum so stands for the liquid's many arrangements. Bound waters may come off as it relaxes, which leaves more than 12 outer ones, and those further ones are subtracted at water's own chemical potential. The solute's conformation isn't searched again among the waters, so it may keep an inner hydrogen bond that they would really open. A free ligand, or an ion with only water's ligands, usually has the mean of two or three independent searches. Any CCSD(T) value with outer waters is ωB97M-V's, plus what CCSD(T) changes in the reaction without them, in which each proton is for this counted as H₃O⁺ less H₂O. There is none if a species has another form among the waters.", "free_energies": "All methods share the terms for nuclear motion: a rigid rotor with B3LYP-D4's unscaled harmonic vibrations, from differences of its forces, with Grimme's free-rotor entropy for modes under about 100 cm⁻¹. Small imaginary wavenumbers, which waters' nearly free turns often give, count as real. The terms include the spin's multiplicity and the symmetry number, which for a complex and its clusters is that of its donors on the nearest ideal polyhedron, halved if it's chiral and its ligand isn't. A linear complex has the whole molecule's, if that is larger. Other forms, conformers and orbital degeneracy aren't counted. Solutes are at 1 mol/L, and water is the pure liquid.", "energies": "Final energies are single points by PySCF, in the def2-TZVPD basis with density fitting, in SMD's continuum of water at 25 °C, with SMD18's radii for Br and I and at least 2 Å for each metal. Elements past Kr have def2's scalar-relativistic core potentials, and there is no other relativity, no spin–orbit coupling and no counterpoise correction. The second continuum is C-PCM, with 1.2 times the van der Waals radii (1.32 Å for H, and at least 2.4 Å for metals) and no surface tensions. The values in a vacuum are on the same structures. There most ions with two or more negative charges don't bind their last electrons, which only the basis holds in. CCSD(T) is a composite estimate of its basis limit in a vacuum, with ωB97M-V's solvation energy added: Hartree–Fock in quadruple zeta, MP2's correlation extrapolated from triple and quadruple zeta (both by PySCF), and Psi4's DLPNO-CCSD(T) less its local MP2 in triple zeta, with its normal cut-offs, but for a tight one on pairs and looser ones on triples. The bases are jun-cc-pV(n+d)Z for H, B to F and Al to Cl, cc-pwCVnZ for the d block, and aug-cc-pwCVnZ less its highest diffuse shell for the heavier p block, with core potentials from Cu on. The d block's outer cores and the heavier p block's d shells are correlated, and other cores are frozen. On 14 small reactions of ours, the local approximation was 0.014 eV (0.6% of their mean size) from canonical CCSD(T) on average, and at most 0.04 eV (3%), and bound every complex a little too weakly.", "water": "With outer waters, a water molecule's chemical potential is the step from (H₂O)₁₂ to (H₂O)₁₃, by the means of about 16 searches of each. Without them, it's that of one molecule in the continuum, at 55.34 mol/L.", "electrons": "The electron is at the standard hydrogen electrode, with H₂ gas at 1 bar calculated in the same method.", "properties": "Charges, spins and Wiberg's bond orders are of ωB97M-V's orbitals in SMD, in intrinsic atomic orbitals that are built on the free atoms' Hartree–Fock orbitals. The frontier levels are that calculation's too, where the lowest empty one is often a diffuse state, and the dipole is about the centre of mass.", "tests": "Of 464 species that were searched again with twice the starts, 13 came out over 14 kJ/mol lower with outer waters, which is 2.5 powers of ten in a constant, and 13 as much higher. The largest fall was 25 kJ/mol. Of 925 searches of outer waters on ions that had several, 1 ended over 25 kJ/mol above their middle one, or the lower of two. Such a stray is left out, but wouldn't be noticed in a complex with a ligand, which nearly always has only one. In 189 reactions with no outer waters, ωB97M-V/def2-QZVPPD was 2.9 kJ/mol from the main method on average (4.2% of their free energies' mean size). In 189 reactions with no outer waters, ωB97M-V by Psi4 was 0.9 kJ/mol from the main method on average (1.3% of their free energies' mean size).", "runs": "The runs below include those on rival forms, whose warnings needn't apply to the forms that are used."}, "results": [{"model": "with 12 outer waters", "equation": "[Sn(H₂PO₄)(OH)₃(H₂O)₂] + 2 H⁺ + 2 e⁻ ⇌ [Sn(HPO₄)(H₂O)₃] + 2 H₂O", "known_error": "Against 76 potentials that were measured, or follow from measured constants, ωB97M-V's values with 12 outer waters were 0.20 V off on average (34% of their mean size), with a mean error of +0.12. The other methods' average misses were: PBE0-D3(BJ) 0.19, r²SCAN-D4 0.31, CCSD(T) 0.08 (on 12). Between like-charged cases that differ only in the ion or the ligand, the 104 changes were off by 35% of their measured mean size, and 96% of the 83 of 0.2 V or more had the right sign. Within one oxidation state, the 46 changes were off by 14% of their measured mean size, and 100% of the 35 of 0.2 V or more had the right sign. The check of ωB97M-V, whose marks were 0.3 V, 50% and 85%, was passed. For the 4 with this case's charges, the mean error was +0.08. For the 4 with this ion, the mean error was −0.08. For the 2 with this ligand, the mean error was −0.11.", "scatter": "Independent searches of one solute's outer waters scatter by about 6 kJ/mol, which here is a standard deviation of about 0.04 in the value.", "standard potential against the hydrogen electrode, in V": {"ωB97M-V": 0.15, "PBE0-D3(BJ)": 0.3, "r²SCAN-D4": 0.11, "CCSD(T)": 0.07}, "agreement": "The 4 methods agree in sign, and span 0.23, or 153% of ωB97M-V's value. They share the structures and the model of the water, whose errors aren't in that spread."}, {"model": "with no outer waters", "equation": "[Sn(H₂PO₄)(OH)₃(H₂O)₂] + 2 H⁺ + 2 e⁻ ⇌ [Sn(HPO₄)(H₂O)₃] + 2 H₂O", "known_error": "Against 76 potentials that were measured, or follow from measured constants, ωB97M-V's values with no outer waters were 0.47 V off on average (83% of their mean size), with a mean error of +0.43. The other methods' average misses were: PBE0-D3(BJ) 0.36, r²SCAN-D4 0.27, LC-ωPBE-D3(BJ) 0.44, CCSD(T) 0.29 (on 12). Between like-charged cases that differ only in the ion or the ligand, the 104 changes were off by 29% of their measured mean size, and 99% of the 83 of 0.2 V or more had the right sign. Within one oxidation state, the 46 changes were off by 18% of their measured mean size, and 100% of the 35 of 0.2 V or more had the right sign. The check of ωB97M-V, whose marks were 0.3 V, 50% and 85%, was missed. For the 4 with this case's charges, the mean error was +0.25. For the 4 with this ion, the mean error was +0.70. For the 2 with this ligand, the mean error was +0.31.", "standard potential against the hydrogen electrode, in V": {"ωB97M-V": 0.36, "PBE0-D3(BJ)": 0.42, "r²SCAN-D4": 0.26, "LC-ωPBE-D3(BJ)": 0.26, "CCSD(T)": 0.28}, "agreement": "The 5 methods agree in sign, and span 0.16, or 44% of ωB97M-V's value. They share the structures and the model of the water, whose errors aren't in that spread.", "in_another_continuum": {"ωB97M-V in C-PCM": 0.31}}], "change_per_unit_of_pH_V": -0.059, "free_energy's_parts_kJ_per_mol, with H₂ as the reductant": {"ωB97M-V energy in a vacuum": -97.4, "ωB97M-V SMD solvation": 39.8, "B3LYP-D4 nuclear motion, with spin and symmetry": -10.9, "total with no outer waters": -68.6, "ωB97M-V change to the model with outer waters": 40.0, "total with 12 outer waters": -28.6}, "species": [{"species": "[Sn(H₂PO₄)(OH)₃(H₂O)₂]", "spin": "singlet", "coordination_number": 6, "shape": "octahedral", "opposite_each_other": ["H₂O and OH", "H₂O and phosphoryl O of H₂PO₄", "OH and OH"], "bonds_to_the_centre": [{"donor": "phosphoryl O of H₂PO₄", "B3LYP-D4_lengths_Å": [2.089], "ωB97M-V_bond_orders": [0.45]}, {"donor": "OH", "B3LYP-D4_lengths_Å": [1.996, 2.032, 2.041], "ωB97M-V_bond_orders": [0.66, 0.58, 0.57]}, {"donor": "H₂O", "B3LYP-D4_lengths_Å": [2.229, 2.239], "ωB97M-V_bond_orders": [0.31, 0.3]}], "ωB97M-V_charges_e": {"Sn": 1.98, "H₂PO₄": -0.87, "H₂O, on average": 0.2, "OH, on average": -0.51}, "the_ligands'_movable_protons_are_on": {"phosphoryl O": 2}, "most_positive_proton": {"on": "O", "ωB97M-V_charge_e": 0.449, "B3LYP-D4_bond_length_Å": 0.974}, "ωB97M-V_levels_eV": {"highest filled": -10.887, "lowest empty": 0.116}, "ωB97M-V_dipole_D": 26.44, "ωB97M-V_SMD_solvation_energy_kJ_per_mol": -288.1, "CCSD_T1_diagnostic": 0.014, "B3LYP-D4_zero_point_energy_kJ_per_mol": 338.0, "symmetry_number": 1, "searched": {"relaxations by the learned potential": 660, "constitutions ranked by DFT": 57, "forms that DFT began to relax": 12}, "B3LYP-D4_harmonic_wavenumbers_cm⁻¹": "45 79 96 115 135 153 154 162 180 190 200 207 214 228 236 256 278 305 319 332 374 385 484 490 491 494 519 531 553 592 680 716 778 796 848 855 893 907 909 967 1200 1266 1320 1571 1579 3015 3067 3706 3720 3775 3778 3780 3782 3794", "B3LYP-D4_atoms_Å": "Sn 0.000 0.000 0.000; O 1.337 1.554 -0.406; P 2.610 1.414 -1.283; O 3.486 0.266 -0.613; O 2.123 0.855 -2.691; O 3.415 2.641 -1.465; O -1.286 -1.735 0.589; O -0.042 -0.494 -1.980; O 1.573 -1.165 0.545; O 0.104 0.627 2.136; O -1.634 1.145 0.060; H 2.905 -0.410 -0.148; H 1.312 0.264 -2.595; H -0.943 -2.300 1.306; H -2.201 -1.504 0.832; H -0.031 -1.454 -2.127; H 1.481 -2.072 0.211; H 0.532 -0.003 2.742; H -0.736 0.891 2.552; H -2.017 1.217 -0.829", "its_clusters_with_outer_waters": [{"hydrogen_bonds_given_to_the_outer_waters": 7, "hydrogen_bonds_taken_from_them": 7, "ωB97M-V_charge_on_them_e": 0.11, "B3LYP-D4_bonds_to_the_centre_Å": {"phosphoryl O of H₂PO₄": [2.105], "OH": [2.026, 2.061, 2.061], "H₂O": [2.136, 2.17]}, "ωB97M-V_chemical_potential_less_that_with_no_outer_waters_kJ_per_mol": -40.7}], "the_first_cluster's_B3LYP-D4_atoms_Å": "Sn 0.000 0.000 0.000; O 1.191 1.734 0.069; P 2.362 2.008 -0.889; O 3.387 0.802 -0.699; O 1.806 1.906 -2.369; O 3.044 3.317 -0.690; O -1.111 -1.823 0.059; O -0.028 0.035 -2.061; O 1.746 -1.088 0.117; O 0.057 0.065 2.169; O -1.645 1.167 0.186; H 2.898 -0.011 -0.333; H 1.085 1.196 -2.432; H -1.010 -2.407 0.877; H -2.106 -1.740 -0.157; H 0.404 -0.780 -2.397; H 1.770 -1.702 -0.651; H 0.547 -0.696 2.579; H -0.852 0.162 2.576; H -2.211 1.085 -0.608; O -2.494 0.654 2.662; H -2.359 0.900 1.708; H -2.476 1.525 3.128; O -2.733 0.413 -2.363; H -1.765 0.259 -2.494; H -3.021 0.991 -3.084; O 1.600 -2.076 2.619; H 1.889 -1.856 1.695; H 2.397 -2.132 3.167; O 1.287 4.961 0.776; H 1.946 4.424 0.280; H 1.684 5.088 1.651; O -2.204 3.248 3.574; H -1.494 3.342 4.227; H -1.796 3.508 2.707; O -4.730 -0.722 1.802; H -5.487 -0.121 1.737; H -4.017 -0.193 2.232; O -0.760 -3.378 2.146; H 0.106 -3.038 2.472; H -1.392 -3.185 2.856; O -1.262 3.773 1.069; H -0.341 4.096 0.949; H -1.297 2.867 0.681; O -3.605 -1.554 -0.571; H -3.513 -0.819 -1.215; H -4.061 -1.181 0.224; O 3.960 -0.728 -3.071; H 3.871 -0.094 -2.331; H 3.873 -0.186 -3.871; O 5.665 3.655 -1.518; H 4.739 3.528 -1.210; H 6.203 3.175 -0.873; O 1.692 -2.161 -2.479; H 1.665 -3.036 -2.895; H 2.522 -1.728 -2.798"}, {"species": "[Sn(HPO₄)(H₂O)₃]", "spin": "singlet", "coordination_number": 4, "shape": "distorted seesaw", "opposite_each_other": ["H₂O and H₂O"], "bonds_to_the_centre": [{"donor": "phosphoryl O of HPO₄", "B3LYP-D4_lengths_Å": [2.127], "ωB97M-V_bond_orders": [0.53]}, {"donor": "H₂O", "B3LYP-D4_lengths_Å": [2.307, 2.492, 2.505], "ωB97M-V_bond_orders": [0.36, 0.26, 0.23]}], "ωB97M-V_charges_e": {"Sn": 1.19, "HPO₄": -1.45, "H₂O, on average": 0.09}, "the_ligands'_movable_protons_are_on": {"phosphoryl O": 1}, "most_positive_proton": {"on": "O", "ωB97M-V_charge_e": 0.428, "B3LYP-D4_bond_length_Å": 0.972}, "ωB97M-V_levels_eV": {"highest filled": -9.964, "lowest empty": 0.666}, "ωB97M-V_dipole_D": 15.02, "ωB97M-V_SMD_solvation_energy_kJ_per_mol": -186.8, "CCSD_T1_diagnostic": 0.0142, "B3LYP-D4_zero_point_energy_kJ_per_mol": 263.6, "symmetry_number": 1, "searched": {"relaxations by the learned potential": 660, "constitutions ranked by DFT": 69, "forms that DFT began to relax": 12}, "other_forms": [{"form": "[Sn(H₂PO₄)(OH)(H₂O)₂]", "spin": "singlet", "shape": "seesaw", "donors": {"phosphoryl O of H₂PO₄": 1, "H₂O": 2, "OH": 1}, "the_ligands'_movable_protons_are_on": {"phosphoryl O": 2}, "free_energy_above_it_with_no_outer_waters_kJ_per_mol": {"ωB97M-V": -2.5, "PBE0-D3(BJ)": -2.4, "r²SCAN-D4": -2.1, "LC-ωPBE-D3(BJ)": -3.0}}, {"form": "[Sn(HPO₄)(H₂O)₂]", "spin": "singlet", "shape": "trigonal pyramidal", "donors": {"phosphoryl O of HPO₄": 1, "H₂O": 2}, "the_ligands'_movable_protons_are_on": {"phosphoryl O": 1}, "free_energy_above_it_with_no_outer_waters_kJ_per_mol": {"ωB97M-V": 6.6, "PBE0-D3(BJ)": 5.1, "r²SCAN-D4": 8.9, "LC-ωPBE-D3(BJ)": 3.7}}], "B3LYP-D4_harmonic_wavenumbers_cm⁻¹": "40 79 85 124 135 150 158 161 179 198 204 243 270 290 368 401 403 407 442 478 514 522 534 570 689 813 895 912 998 1025 1063 1129 1572 1589 1590 2788 3163 3739 3762 3772 3792 3819", "B3LYP-D4_atoms_Å": "Sn 0.000 0.000 0.000; O -0.892 1.931 -0.021; P -2.355 2.293 -0.455; O -2.521 2.139 -1.948; O -3.335 1.512 0.405; O -2.515 3.872 -0.159; O -2.106 -0.767 0.548; O -1.051 -0.086 -2.258; O -0.124 0.549 2.441; H -2.504 4.095 0.786; H -2.467 -1.398 -0.098; H -2.725 0.044 0.540; H -1.615 0.738 -2.331; H -0.382 -0.017 -2.959; H -0.985 0.929 2.688; H -0.011 -0.223 3.021", "forms_compared_with_outer_waters": {"about": "Each is from its own search, and as DFT left it. Their free energies are by ωB97M-V and the learned potential's vibrations, and are unsure by about 10 kJ/mol. ", "forms": [{"form": "[Sn(HPO₄)(H₂O)₃]", "spin": "singlet", "shape": "seesaw", "donors": {"phosphoryl O of HPO₄": 1, "H₂O": 3}, "the_ligands'_movable_protons_are_on": {"phosphoryl O": 1}, "free_energy_kJ_per_mol": 0}, {"form": "[Sn(H₂PO₄)(OH)(H₂O)₃]", "spin": "singlet", "shape": "square pyramidal", "donors": {"phosphoryl O of H₂PO₄": 1, "H₂O": 3, "OH": 1}, "the_ligands'_movable_protons_are_on": {"phosphoryl O": 2}, "free_energy_kJ_per_mol": 12}, {"form": "[Sn(H₂PO₄)(OH)(H₂O)₂]", "spin": "singlet", "shape": "seesaw", "donors": {"phosphoryl O of H₂PO₄": 1, "H₂O": 2, "OH": 1}, "the_ligands'_movable_protons_are_on": {"phosphoryl O": 2}, "free_energy_kJ_per_mol": 14}]}, "its_clusters_with_outer_waters": [{"hydrogen_bonds_given_to_the_outer_waters": 5, "hydrogen_bonds_taken_from_them": 6, "ωB97M-V_charge_on_them_e": 0.05, "B3LYP-D4_bonds_to_the_centre_Å": {"phosphoryl O of HPO₄": [2.153], "H₂O": [2.308, 2.415, 2.666]}, "ωB97M-V_chemical_potential_less_that_with_no_outer_waters_kJ_per_mol": -18.8}], "the_first_cluster's_B3LYP-D4_atoms_Å": "Sn 0.000 0.000 0.000; O -1.248 1.739 0.236; P -2.801 1.881 0.063; O -3.180 1.795 -1.398; O -3.472 0.829 0.958; O -3.183 3.333 0.572; O -1.869 -1.235 0.560; O -1.369 -0.082 -2.286; O 0.112 0.169 2.407; H -3.079 3.476 1.574; H -2.198 -1.728 -0.260; H -2.586 -0.572 0.794; H -2.086 0.579 -2.114; H -1.813 -0.956 -2.245; H -0.756 0.430 2.822; H 0.375 -0.708 2.808; O -2.284 0.945 3.377; H -2.820 0.827 2.548; H -2.700 0.385 4.050; O 0.494 3.755 1.029; H -0.183 3.108 0.728; H 1.129 3.208 1.547; O -1.191 -3.513 1.937; H -1.534 -2.665 1.567; H -1.895 -3.847 2.513; O -5.277 -2.626 -1.308; H -5.579 -3.346 -0.734; H -5.472 -1.790 -0.803; O -5.751 1.539 -2.159; H -4.791 1.663 -1.932; H -5.752 1.123 -3.034; O -2.879 3.673 3.140; H -2.618 2.764 3.407; H -2.056 4.221 3.201; O 0.833 -2.245 3.314; H 0.128 -2.804 2.906; H 0.739 -2.371 4.271; O -5.784 -0.281 -0.042; H -4.963 0.083 0.370; H -5.926 0.318 -0.811; O -2.581 -2.540 -1.598; H -3.565 -2.650 -1.527; H -2.176 -3.407 -1.354; O -0.634 5.214 3.022; H -0.029 5.152 3.777; H -0.189 4.709 2.290; O 2.101 2.081 2.565; H 2.197 2.418 3.469; H 1.412 1.378 2.624; O -1.371 -4.790 -0.560; H -1.233 -4.423 0.344; H -0.480 -4.970 -0.898"}], "run_times": ["a search by a learned potential (OrbMol-v2, with a cheap continuum), with single points by B3LYP-D4 in C-PCM water in PySCF, 2 runs (16 to 20 atoms): 121 to 295 s each on 16 vCPUs (AMD EPYC, Intel Xeon).", "relaxation of the likeliest forms by B3LYP-D4 in C-PCM water, in PySCF, 6 runs (16 to 20 atoms): 133 to 870 s each on 8 vCPUs (AMD EPYC, Intel Xeon).", "a search by a learned potential (OrbMol-v2, with a cheap continuum), with single points and forces by B3LYP-D4 in C-PCM water in PySCF, 4 runs (19 to 20 atoms): 211 to 416 s each on 16 vCPUs (AMD EPYC, Intel Xeon).", "a search by a learned potential (OrbMol-v2, with a cheap continuum), with single points by B3LYP-D4 in C-PCM water in PySCF (3 atoms): 18 s on 8 vCPUs (AMD EPYC).", "relaxation of the likeliest forms by B3LYP-D4 in C-PCM water, in PySCF (3 atoms): 17 s on 4 vCPUs (AMD EPYC).", "vibrations by B3LYP-D4 in C-PCM water, in PySCF, 2 runs (2 to 3 atoms): 5 to 7 s each on 4 vCPUs (AMD EPYC).", "def2-TZVPD single points in PySCF, in four functionals in SMD water, and in ωB97M-V also in C-PCM and a vacuum, 13 runs (2 to 20 atoms): 5 to 610 s each on 4 vCPUs (AMD EPYC, Intel Xeon).", "vibrations by B3LYP-D4 in C-PCM water, in PySCF, 4 runs (13 to 20 atoms): 157 to 487 s each on 16 vCPUs (AMD EPYC, Intel Xeon).", "a search of outer waters by a learned potential (OrbMol-v2, with a cheap continuum), 4 runs (52 to 56 atoms): 508 to 1,070 s each on 32 vCPUs (AMD EPYC, Intel Xeon).", "relaxation with outer waters by B3LYP-D4 in C-PCM water, in PySCF, 4 runs (52 to 56 atoms): 701 to 1,406 s each on 16 vCPUs (AMD EPYC, Intel Xeon).", "vibrations with outer waters by B3LYP-D4 in C-PCM water, in PySCF, 5 runs (52 to 56 atoms): 1,391 to 2,540 s each on 32 vCPUs (AMD EPYC).", "def2-TZVPD single points in PySCF, in three functionals in SMD water, 2 runs (55 to 56 atoms): 670 to 955 s each on 32 vCPUs (AMD EPYC, Intel Xeon).", "a search for forms with more bound waters by a learned potential (OrbMol-v2, with a cheap continuum), with single points by B3LYP-D4 in C-PCM water in PySCF (19 atoms): 48 s on 8 vCPUs (AMD EPYC).", "def2-TZVPD single points in PySCF, in three functionals in SMD water, 2 runs (52 atoms): 916 to 1,180 s each on 16 vCPUs (AMD EPYC).", "relaxation by B3LYP-D4 in C-PCM water, in PySCF (2 atoms): 17 s on 4 vCPUs (AMD EPYC)."]}